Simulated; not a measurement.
{"formula": "HoAgTe2", "space_group": "P-42_1m", "property": "piezoelectric response", "method": {"name": "r²SCAN+rVV10, from the Berry phases and stresses of strained cells, the Born charges and the vibrations at Γ, at 0 K, with the response to a field in r²SCAN", "program": "our DFT code", "known_error": "In our tests of r²SCAN on three crystals like wurtzite, d₃₃ was 2 to 20% from the measured one, and a soft crystal's coefficients, or those whose electrons' and atoms' parts largely cancel, can be much further off; none of those tests used our PAW files with 4f in the core."}, "notes": ["The coefficients are the independent ones of one domain, in Voigt's notation, with x along a and y in the plane of a and b. e is for a held strain, and d for a free crystal. Both change sign in the inverted crystal.", "The values leave out spin–orbit coupling.", "The remaining notes are on the crystal's structure and ground state.", "Ho is calculated as trivalent, with its 4f electrons held in the core, so their moment and levels are left out. Its PAW file is pslibrary's, regenerated with an added f projector that was set by agreement with VASP.", "r²SCAN+rVV10 puts Cu's and Ag's filled d levels too high, so such a compound's gap is typically 0.6 to 1.1 eV too narrow, and can close.", "The ground state's values with spin–orbit coupling are our DFT code's without it, plus the changes that VASP finds in r²SCAN, since our DFT code can't add it with our PAW files that hold 4f electrons in the core."], "caution": "The crystal's structure or ground state is in some doubt; see the notes after the results.", "structure": {"cell": {"a": 7.072, "c": 4.604}, "sites": [["Ag", "2a", 0, 0, 0], ["Ho", "2c", 0, 0.5, 0.1961], ["Te", "4e", 0.2028, 0.7028, 0.7096]], "relaxed_in": "r²SCAN+rVV10", "starting_structure": "a calculated one from the Materials Project"}, "values": {"largest_longitudinal_e_C_per_m2": 0.31, "largest_longitudinal_d_pC_per_N": 4.2, "largest_shear_d_pC_per_N": 14.5, "size_of_hydrostatic_d_pC_per_N": 0.0, "largest_longitudinal_g_mV_m_per_N": 26.5, "largest_thickness_coupling_k2_percent": 0.7, "largest_shear_thickness_coupling_k2_percent": 2.2, "largest_clamped_film_e31f_C_per_m2": 0.58, "largest_harvesting_figure_GPa": 2.3, "e_C_per_m2": {"e14": -0.11, "e36": -0.58}, "d_pC_per_N": {"d14": -3.7, "d36": -14.5}, "elastic_constants_GPa": {"C11": 72.3, "C12": 35.1, "C13": 40.1, "C33": 67.1, "C44": 28.8, "C66": 40.2}}, "ground_state": {"method": "r²SCAN+rVV10", "program": "our DFT code", "energy_above_hull_meV_per_atom": 0, "magnetic_order_without_4f_moments": "none"}, "notes_on_the_results": {"notes": ["The longitudinal e is largest in size along (x, y, z) = (0.58, 0.58, 0.58), at −0.31 C/m². Of that, −0.12 comes from the electrons with the atoms held, and −0.19 from the atoms' shifts, to which the vibration at 144 cm⁻¹ (68% Te and 29% Ho, by kinetic energy) gives −0.17.", "A plate's most nearly longitudinal thickness vibration has a coupling k² of up to 0.7%, with the plate's normal along (x, y, z) = (0.55, 0.55, 0.63). Along it, the static permittivity with the cell held is 17.6, and the stiffness against stretching is 92 GPa. A shear thickness vibration's k² is up to 2.2%, with the normal along (x, y, z) = (0.67, 0.00, 0.74). Its motion is along (x, y, z) = (0.00, 1.00, 0.00), with an e of 0.34 C/m² in size and a stiffness at zero field of 33.9 GPa. The static permittivity along that normal is 17.4.", "In a film that its substrate holds in the plane, the transverse coefficient e₃₁,f, which is the charge on its faces for a stretch in the plane, is up to 0.58 C/m² in size, with the film's normal along c. With that normal, e₃₁,f is −0.58 C/m² for a stretch along (x, y, z) = (0.71, 0.71, 0.00), against +0.58 for one across that. Of the −0.58, −0.25 comes from the electrons with the atoms held, and −0.33 from the atoms' shifts, to which the vibration at 117 cm⁻¹ (50% Te and 47% Ho, by kinetic energy) gives −0.25. The harvesting figure e₃₁,f²/ε is up to 2.3 GPa, with the normal along c, where the film's relative permittivity is 16.8.", "In size, the largest longitudinal d is 4.2 pC/N, along (x, y, z) = (0.58, 0.58, 0.58). The largest voltage coefficient g of a plate with electrodes on its faces, which is d over the free crystal's permittivity, both along its normal, is 26.5 mV m/N, along (x, y, z) = (0.58, 0.58, 0.58). The largest shear coefficient of any cut is 14.5 pC/N in size, with the field along c, and the shear in the plane normal to the field. The crystal isn't polar, so an equal pressure on all sides gives no polarisation.", "The remaining notes are on the crystal's structure and ground state.", "Learned potentials relaxed some other structures of this formula and put them higher, and DFT didn't calculate them, so one may still be lower."]}, "run_times": {"this_property": ["Our DFT code, r²SCAN+rVV10 finite-difference Γ-point phonons with their ground state (8 atoms, 90 k-points): 2.1 min on 16 vCPUs (AMD EPYC).", "Our DFT code, r²SCAN DFPT permittivity and Born charges with their ground state (8 atoms, 90 k-points, 1,400-point k-mesh for the field's response in a reduced basis): 2.3 min on 16 vCPUs (AMD EPYC).", "Our DFT code, r²SCAN+rVV10 single point with Berry-phase polarisation, 5 runs (8 atoms, 175 k-points): 16 to 28 s each on 4 vCPUs (AMD EPYC), summing to 1.9 min.", "Together these used 77 vCPU-minutes."]}}